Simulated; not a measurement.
{"series": "The intrinsic stacking fault on (1 1 1) in diamond-cubic Ge, by free carriers", "what_changes": "the free carriers", "about": "These values are gathered from the members' own records, and the series may have further members that aren't given here. A pair of members is compared in the methods that have both. The methods disagree on it if two put it in opposite orders, each by more than any stated margin, and it's otherwise too close to tell if one is within that margin. Signs are counted likewise. A percentage is null where the mean size is within the margin. Agreement between methods doesn't show that they're right.", "quantities": [{"quantity": "the fault's energy, in mJ/m²", "methods_and_checks": [{"for": ["10×10²⁰ free electrons per cm³", "2×10²⁰ free electrons per cm³", "2×10²⁰ free holes per cm³", "10×10²⁰ free holes per cm³"], "about": "r²SCAN relaxed a member in the DFT code, with plane waves and PAW, and any other functional is a single point on that structure, scaled to its own volume but for HSE06 and TASK. The carriers have a uniform background of opposite charge in place of dopants, in the neutral crystal's lattice. The smearing weakens their binding, and a deep level can draw only on the carriers of this short cell. Against measured intrinsic, I2 and single Shockley faults in 20 semiconductors, the median error was 10% (6 mJ/m²) in r²SCAN, 11% in HSE06, 18% in PBEsol and 29% in LDA. r²SCAN missed by a factor of 1.7 to 4.6 in ZnO, where it was low, and in GaN, InN, BeO, ZnS and ZnSe, where it was high. Other stackings' energies weren't checked. The effect of strain or of carriers hasn't been checked against measurements."}, {"for": ["none"], "about": "r²SCAN relaxed a member in the DFT code, with plane waves and PAW, and any other functional is a single point on that structure, scaled to its own volume but for HSE06 and TASK. Against measured intrinsic, I2 and single Shockley faults in 20 semiconductors, the median error was 10% (6 mJ/m²) in r²SCAN, 11% in HSE06, 18% in PBEsol and 29% in LDA. r²SCAN missed by a factor of 1.7 to 4.6 in ZnO, where it was low, and in GaN, InN, BeO, ZnS and ZnSe, where it was high. Other stackings' energies weren't checked."}], "members": [{"member": "10×10²⁰ free electrons per cm³", "r2SCAN": 61.2, "HSE06": 55.1, "PBEsol": 55.4, "LDA": 55.0}, {"member": "2×10²⁰ free electrons per cm³", "r2SCAN": 76.7, "HSE06": 67.5, "PBEsol": 70.0, "LDA": 71.4}, {"member": "none", "r2SCAN": 77.8, "HSE06": 68.6, "PBEsol": 70.3, "LDA": 72.4}, {"member": "2×10²⁰ free holes per cm³", "r2SCAN": 76.0, "HSE06": 66.1, "PBEsol": 69.3, "LDA": 71.2}, {"member": "10×10²⁰ free holes per cm³", "r2SCAN": 72.4, "HSE06": 61.7, "PBEsol": 65.6, "LDA": 67.6}], "agreement": {"margin": 2.0, "all methods": {"on_each_member's_sign": {"agree": 5, "disagree": 0}, "on_each_pair's_order": {"agree": 7, "disagree": 0, "too_close_to_tell": 3}}, "HSE06 against r2SCAN": {"on_each_member's_sign": {"agree": 5, "disagree": 0}, "on_each_pair's_order": {"agree": 7, "disagree": 0, "too_close_to_tell": 3}, "mean_difference": -9.02, "mean_absolute_difference_as_percent_of_the_mean_size": 12.4, "mean_absolute_difference_in_changes_between_members_as_percent_of_their_mean_size": 26.4}, "PBEsol against r2SCAN": {"on_each_member's_sign": {"agree": 5, "disagree": 0}, "on_each_pair's_order": {"agree": 7, "disagree": 0, "too_close_to_tell": 3}, "mean_difference": -6.7, "mean_absolute_difference_as_percent_of_the_mean_size": 9.2, "mean_absolute_difference_in_changes_between_members_as_percent_of_their_mean_size": 9.3}, "LDA against r2SCAN": {"on_each_member's_sign": {"agree": 5, "disagree": 0}, "on_each_pair's_order": {"agree": 7, "disagree": 0, "too_close_to_tell": 3}, "mean_difference": -5.3, "mean_absolute_difference_as_percent_of_the_mean_size": 7.3, "mean_absolute_difference_in_changes_between_members_as_percent_of_their_mean_size": 9.1}}}]}